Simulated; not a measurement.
{"formula": "AuIn2", "space_group": "Fm-3m", "property": "sound speeds, the Debye temperature, and rough estimates of the thermal conductivity", "method": {"name": "Christoffel's equation for sound, starting from the crystal as relaxed in revTPSS", "program": "VASP 6.6.1", "run_in": "revTPSS", "by_quantity": ["Debye temperature, longitudinal speed of sound, transverse speed of sound: revTPSS, from the elastic constants"], "in_general": "The elastic constants, from strained cells in the ground state's own method, give the speeds and the Debye temperature. Cahill's model gives the conductivity of a glass, and Slack's formula a rough one for the crystal, with no scattering calculated and the anharmonicity guessed from Poisson's ratio. In our test on 51 measured crystals, with r²SCAN's elastic constants, Slack's was typically off by a factor of 2.6, either way. The ground state's own program gives the stresses. Our own scripts fit the elastic constants to them, and apply the published formulas."}, "structure": {"cell": {"a": 6.522}, "sites": [["Au", "4a", 0, 0, 0], ["In", "8c", 0.25, 0.25, 0.25]], "relaxed_in": "revTPSS", "starting_structure": "a measured one from the Crystallography Open Database"}, "values": {"longitudinal_sound_speed_of_a_polycrystal_in_km/s": 3.14, "shear_sound_speed_of_a_polycrystal_in_km/s": 1.45, "Debye_mean_of_the_sound_speeds_in_km/s": 1.63, "highest_sound_speed_in_any_direction_in_km/s": 3.19, "lowest_sound_speed_in_any_direction_in_km/s": 1.32, "acoustic_impedance_of_a_polycrystal_in_MRayl": 32.0, "Debye_temperature_from_the_elastic_constants_in_K": 171, "least_lattice_thermal_conductivity_at_300_K_by_Cahill's_model_in_W/(m_K)": 0.4, "lattice_thermal_conductivity_at_300_K_by_Slack's_formula_in_W/(m_K)": null}, "notes_on_the_results": {"notes": ["Sound, from the elastic constants by VASP's revTPSS: in a polycrystal 3.14 km/s lengthwise and 1.45 in shear, from a bulk modulus of 71.7 GPa, a shear modulus of 21.6 GPa and a density of 10.22 g/cm³. Its acoustic impedance is 32.0 MRayl.", "The three waves' speeds in km/s are 3.06, 1.55 and 1.55 along a. Over all directions they range from 1.32 to 3.19.", "Debye temperature: 171 K, from a mean speed of 1.63 km/s, which is over the single crystal's directions and weights the slowest waves most.", "Cahill's model gives 0.40 W/(m K) at 300 K for the conductivity that its lattice would have as a glass, which is roughly the least that it could have.", "In revTPSS it is a metal, whose electrons carry and scatter heat, so Slack's estimate is left out."]}, "run_times": {"this_calculation": ["The learned potential PET-OMat, finite-difference Hessian to precondition DFT's relaxation, 2 runs (3 atoms): 16 s each on 4 vCPUs (AMD EPYC).", "VASP, revTPSS relaxation in a fixed cell for the elastic constants, 2 runs (3 atoms, 16×16×16 k-mesh, 3 steps): 13 to 14 min each on 16 vCPUs (AMD EPYC).", "Together these used 7.3 vCPU-hours."]}}